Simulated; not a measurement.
{"material": "monolayer WSe₂ on TaS₂", "family": "contacts to monolayer semiconductors", "design": {"channel": "WSe2", "contact": "TaS2", "face": null}, "system": "monolayer WSe₂ on TaS₂", "channel": "WSe₂", "contact": "TaS₂", "contact_structure": "2H", "contact_face": "(0001)", "method": "One unstrained sheet on a slab of the contact, relaxed in r²SCAN+rVV10 by our DFT code, with 0.1 eV of Gaussian smearing, from a structure that the learned potential PET-MAD had chosen and relaxed. The free sheet's HSE06 band edges, with spin–orbit shifts from r²SCAN in VASP, are placed by the electrostatic potential at the sheet's innermost atoms. The values are the cells' weighted mean.", "check_against_measurements": {"summary": "Against published spectra of 18 monolayers on clean conductors (such as those of Bruix et al.), hole barriers were 0.20 eV off (root mean square, and 0.64 at worst), and the change from one channel to another 0.13 eV off, while three monolayer transistors' electron barriers (Xing et al. and Liu et al.) were 0.16 to 0.63 eV under the calculated ones. The change from one contact to another is much less sure: in those spectra it was 0.23 eV off, no better than predicting no change (0.20), and in devices, mostly of thicker flakes that were calculated as one sheet, it was 0.34 eV off against 0.42, a gain that rests on one laboratory's series, with only 5 of 14 large calculated changes measured at half their size or more. One more measured contact gave no result, as its relaxation didn't settle. A later comparison, with one spectrum each of MoSSe, WSSe, PtTe₂, phosphorene, arsenene and PbI₂ (such as that of Sakano et al.), was worse: their hole barriers were 0.38 eV off (0.73 for phosphorene), and a change of channel 0.41 eV, against 0.73 for predicting none. Beyond those, only the dichalcogenides of Mo and W, PtSe₂, InSe and GaSe were compared. The other properties, the metallic compounds and most of the other contacts weren't.", "properties": {"electron barrier": {"bar": "missed, with an error of 0.23 eV in a change of contact in spectra, against 0.20 for predicting no change, though it met the bar in devices and, over all the spectra, for a change of channel", "least_change_taken_as_resolved": "0.45 eV"}, "hole barrier": {"bar": "missed, with an error of 0.23 eV in a change of contact in spectra, against 0.20 for predicting no change, though it met the bar in devices and, over all the spectra, for a change of channel", "least_change_taken_as_resolved": "0.45 eV"}}, "failed": {"a barrier's change between two contacts, against spectra": "an error in a change of 0.23 eV, against a bar of 0.40 and 0.20 for predicting no change, though it beat that against devices"}}, "limits": "This is an ideal, clean and static contact to an undoped sheet, unlike a metal that is evaporated straight onto one. The free sheet's edges are moved rigidly, which leaves out the contact's screening of the gap and the mixing of their states. Barriers read from transistors can be far lower. Only Fe, Co and Ni have spin, and no charge density wave is looked for. The sheet can shift one thin slab's work function by up to about 0.3 eV.", "definitions": "The electron barrier is the sheet's conduction edge less the Fermi level, and the hole barrier the Fermi level less its valence edge. The spacing is between the two facing planes of atoms. The work of separation parts the two without letting either relax.", "free_sheet": {"lattice_A": [3.299, 3.299], "ionisation_energy_eV": 5.229, "electron_affinity_eV": 3.48}, "values": {"electron_barrier_eV": 1.908, "hole_barrier_eV": -0.159, "work_function_of_slab_underside_eV": 6.132, "vacuum_level_change_on_adding_sheet_eV": -0.729, "rigid_work_of_separation_J_per_m2": 0.374, "spacing_between_outer_planes_A": 3.176}, "cells": [{"contact_thickness": "2 layers", "contact_strains": [-0.0073, -0.0073], "area_A2": 9.42, "weight": 0.82, "values": {"electron_barrier_eV": 1.909, "hole_barrier_eV": -0.16, "work_function_of_slab_underside_eV": 6.118, "vacuum_level_change_on_adding_sheet_eV": -0.713, "rigid_work_of_separation_J_per_m2": 0.389, "spacing_between_outer_planes_A": 3.132}, "largest_force_eV_per_A": 0.005, "structure_from_learned_potential": {"cell_A": [[3.299, 0.0, 0.0], [-1.649, 2.857, 0.0], [0.0, 0.0, 29.906]], "symbols": ["W", "Se", "Se", "S", "Ta", "S", "S", "Ta", "S"], "positions_A": [[0.028, 1.894, 21.24], [0.028, 3.799, 22.906], [0.03, 3.798, 19.575], [0.018, 0.003, 16.446], [1.666, 0.953, 14.88], [0.015, -0.0, 13.322], [0.0, 1.904, 10.127], [1.649, 0.952, 8.569], [0.0, 1.904, 7.0]]}, "structure_after_dft": {"cell_A": [[3.299, 0.0, 0.0], [-1.649, 2.857, 0.0], [0.0, 0.0, 29.906]], "symbols": ["W", "Se", "Se", "S", "Ta", "S", "S", "Ta", "S"], "positions_A": [[0.024, 1.9, 21.166], [0.024, 3.804, 22.832], [0.024, 3.804, 19.5], [0.013, -0.002, 16.368], [1.662, 0.95, 14.804], [0.013, -0.002, 13.248], [0.0, 1.904, 10.278], [1.649, 0.952, 8.722], [0.0, 1.904, 7.158]]}}, {"contact_thickness": "2 layers", "contact_strains": [0.0332, 0.0332], "area_A2": 122.51, "weight": 0.18, "values": {"electron_barrier_eV": 1.903, "hole_barrier_eV": -0.154, "work_function_of_slab_underside_eV": 6.197, "vacuum_level_change_on_adding_sheet_eV": -0.8, "rigid_work_of_separation_J_per_m2": 0.305, "spacing_between_outer_planes_A": 3.377}, "largest_force_eV_per_A": 0.034, "structure_from_learned_potential": {"cell_A": [[-3.299, 11.427, 0.0], [-8.247, -8.57, 0.0], [0.0, 0.0, 29.911]], "symbols": ["W", "Se", "Se", "W", "Se", "Se", "W", "Se", "Se", "W", "Se", "Se", "W", "Se", "Se", "W", "Se", "Se", "W", "Se", "Se", "W", "Se", "Se", "W", "Se", "Se", "W", "Se", "Se", "W", "Se", "Se", "W", "Se", "Se", "W", "Se", "Se", "S", "S", "S", "S", "S", "S", "S", "S", "S", "S", "S", "S", "Ta", "Ta", "Ta", "Ta", "Ta", "Ta", "Ta", "Ta", "Ta", "Ta", "Ta", "Ta", "S", "S", "S", "S", "S", "S", "S", "S", "S", "S", "S", "S", "S", "S", "S", "S", "S", "S", "S", "S", "S", "S", "S", "S", "Ta", "Ta", "Ta", "Ta", "Ta", "Ta", "Ta", "Ta", "Ta", "Ta", "Ta", "Ta", "S", "S", "S", "S", "S", "S", "S", "S", "S", "S", "S", "S"], "positions_A": [[-9.789, 3.813, 21.247], [-9.788, 5.722, 22.908], [-9.784, 5.715, 19.576], [-11.438, 6.674, 21.241], [-11.443, 8.577, 22.905], [-11.44, 8.575, 19.57], [-13.096, 9.525, 21.238], [-13.095, 11.428, 22.908], [-13.101, 11.428, 19.578], [-8.142, 6.674, 21.238], [-8.147, 8.578, 22.906], [-8.144, 8.581, 19.57], [-9.796, 9.529, 21.238], [-9.794, 11.432, 22.905], [-9.796, 11.431, 19.571], [-11.447, 12.379, 21.242], [-11.438, 14.286, 22.907], [-11.443, 14.278, 19.576], [-6.501, 9.536, 21.242], [-6.499, 11.439, 22.908], [-6.492, 11.444, 19.577], [-8.147, 12.39, 21.238], [-8.144, 14.293, 22.901], [-8.14, 14.29, 19.567], [-9.794, 15.24, 21.235], [-9.793, 17.145, 22.902], [-9.795, 17.145, 19.568], [-3.202, 9.527, 21.248], [-3.196, 11.435, 22.911], [-3.193, 11.434, 19.592], [-4.846, 12.392, 21.246], [-4.845, 14.298, 22.906], [-4.833, 14.295, 19.576], [-6.495, 15.245, 21.234], [-6.499, 17.147, 22.902], [-6.498, 17.15, 19.568], [-8.149, 18.1, 21.236], [-8.152, 20.003, 22.907], [-8.153, 20.012, 19.578], [0.01, 0.013, 16.149], [-1.637, 5.725, 16.184], [-2.472, 2.384, 16.172], [-3.281, -0.95, 16.173], [-4.106, -4.273, 16.185], [-4.096, 8.104, 16.169], [-4.934, 4.775, 16.183], [-5.762, 1.447, 16.183], [-6.584, -1.89, 16.191], [-7.422, -5.224, 16.176], [-8.238, 3.837, 16.172], [-9.052, 0.502, 16.171], [-1.917, 0.486, 14.643], [-3.558, 6.2, 14.653], [-4.389, 2.869, 14.652], [-5.211, -0.465, 14.662], [-6.036, -3.795, 14.665], [-6.033, 8.578, 14.654], [-6.858, 5.254, 14.654], [-7.682, 1.922, 14.653], [-8.507, -1.415, 14.663], [-1.092, 3.822, 14.655], [-10.16, 4.304, 14.645], [-2.732, 9.534, 14.642], [0.011, 0.011, 13.123], [-1.635, 5.725, 13.14], [-2.467, 2.394, 13.132], [-3.295, -0.947, 13.134], [-4.117, -4.273, 13.14], [-4.113, 8.1, 13.131], [-4.938, 4.773, 13.137], [-5.762, 1.436, 13.139], [-6.586, -1.895, 13.146], [-7.412, -5.219, 13.136], [-8.233, 3.823, 13.133], [-9.054, 0.484, 13.134], [-1.374, -1.428, 10.041], [-3.024, 4.285, 10.041], [-3.849, 0.952, 10.041], [-4.673, -2.381, 10.041], [-5.498, -5.714, 10.041], [-5.498, 6.666, 10.041], [-6.323, 3.333, 10.041], [-7.147, 0.0, 10.041], [-7.972, -3.333, 10.041], [-8.797, -6.666, 10.041], [-9.621, 2.381, 10.041], [-10.446, -0.952, 10.041], [-1.924, 0.476, 8.529], [-3.574, 6.19, 8.529], [-4.398, 2.857, 8.529], [-5.223, -0.476, 8.529], [-6.048, -3.809, 8.529], [-6.048, 8.57, 8.529], [-6.872, 5.238, 8.529], [-7.697, 1.904, 8.529], [-8.522, -1.428, 8.529], [-1.1, 3.809, 8.529], [-10.171, 4.285, 8.529], [-2.749, 9.523, 8.529], [-1.374, -1.428, 7.0], [-3.024, 4.285, 7.0], [-3.849, 0.952, 7.0], [-4.673, -2.381, 7.0], [-5.498, -5.714, 7.0], [-5.498, 6.666, 7.0], [-6.323, 3.333, 7.0], [-7.147, 0.0, 7.0], [-7.972, -3.333, 7.0], [-8.797, -6.666, 7.0], [-9.621, 2.381, 7.0], [-10.446, -0.952, 7.0]]}, "structure_after_dft": {"cell_A": [[-3.299, 11.427, 0.0], [-8.247, -8.57, 0.0], [0.0, 0.0, 29.911]], "symbols": ["W", "Se", "Se", "W", "Se", "Se", "W", "Se", "Se", "W", "Se", "Se", "W", "Se", "Se", "W", "Se", "Se", "W", "Se", "Se", "W", "Se", "Se", "W", "Se", "Se", "W", "Se", "Se", "W", "Se", "Se", "W", "Se", "Se", "W", "Se", "Se", "S", "S", "S", "S", "S", "S", "S", "S", "S", "S", "S", "S", "Ta", "Ta", "Ta", "Ta", "Ta", "Ta", "Ta", "Ta", "Ta", "Ta", "Ta", "Ta", "S", "S", "S", "S", "S", "S", "S", "S", "S", "S", "S", "S", "S", "S", "S", "S", "S", "S", "S", "S", "S", "S", "S", "S", "Ta", "Ta", "Ta", "Ta", "Ta", "Ta", "Ta", "Ta", "Ta", "Ta", "Ta", "Ta", "S", "S", "S", "S", "S", "S", "S", "S", "S", "S", "S", "S"], "positions_A": [[-9.788, 3.813, 21.203], [-9.785, 5.723, 22.861], [-9.782, 5.713, 19.53], [-11.434, 6.674, 21.193], [-11.441, 8.578, 22.857], [-11.44, 8.574, 19.519], [-13.094, 9.523, 21.191], [-13.094, 11.426, 22.863], [-13.104, 11.429, 19.535], [-8.139, 6.676, 21.19], [-8.146, 8.579, 22.857], [-8.144, 8.584, 19.52], [-9.794, 9.529, 21.188], [-9.792, 11.432, 22.857], [-9.798, 11.431, 19.52], [-11.445, 12.378, 21.196], [-11.435, 14.285, 22.86], [-11.445, 14.278, 19.532], [-6.5, 9.538, 21.196], [-6.499, 11.442, 22.861], [-6.491, 11.447, 19.532], [-8.148, 12.39, 21.189], [-8.142, 14.294, 22.852], [-8.141, 14.291, 19.515], [-9.791, 15.241, 21.186], [-9.792, 17.145, 22.853], [-9.794, 17.147, 19.516], [-3.201, 9.529, 21.205], [-3.194, 11.436, 22.87], [-3.193, 11.434, 19.546], [-4.842, 12.392, 21.202], [-4.843, 14.3, 22.859], [-4.832, 14.294, 19.529], [-6.493, 15.245, 21.185], [-6.499, 17.146, 22.853], [-6.498, 17.15, 19.517], [-8.147, 18.101, 21.188], [-8.153, 20.003, 22.862], [-8.152, 20.016, 19.534], [-0.009, -0.006, 16.082], [-1.648, 5.694, 16.172], [-2.48, 2.378, 16.161], [-3.292, -0.996, 16.159], [-4.113, -4.281, 16.172], [-4.127, 8.088, 16.157], [-4.95, 4.758, 16.117], [-5.792, 1.434, 16.172], [-6.599, -1.908, 16.125], [-7.468, -5.235, 16.163], [-8.253, 3.804, 16.159], [-9.049, 0.506, 16.156], [-2.005, 0.491, 14.616], [-3.53, 6.228, 14.623], [-4.389, 2.792, 14.624], [-5.178, -0.421, 14.637], [-6.031, -3.886, 14.639], [-6.043, 8.553, 14.626], [-6.937, 5.248, 14.625], [-7.692, 1.916, 14.623], [-8.599, -1.414, 14.636], [-1.121, 3.805, 14.627], [-10.124, 4.337, 14.616], [-2.73, 9.445, 14.613], [-0.006, -0.004, 13.136], [-1.641, 5.695, 13.098], [-2.471, 2.388, 13.089], [-3.302, -0.99, 13.098], [-4.12, -4.274, 13.1], [-4.141, 8.09, 13.088], [-4.952, 4.759, 13.146], [-5.793, 1.424, 13.095], [-6.6, -1.91, 13.167], [-7.456, -5.226, 13.099], [-8.247, 3.794, 13.088], [-9.048, 0.491, 13.095], [-1.374, -1.428, 10.122], [-3.024, 4.285, 10.122], [-3.849, 0.952, 10.122], [-4.673, -2.381, 10.122], [-5.498, -5.714, 10.122], [-5.498, 6.666, 10.122], [-6.323, 3.333, 10.122], [-7.147, 0.0, 10.122], [-7.972, -3.333, 10.122], [-8.797, -6.666, 10.122], [-9.621, 2.381, 10.122], [-10.446, -0.952, 10.122], [-1.924, 0.476, 8.606], [-3.574, 6.19, 8.606], [-4.398, 2.857, 8.606], [-5.223, -0.476, 8.606], [-6.048, -3.809, 8.606], [-6.048, 8.57, 8.606], [-6.872, 5.238, 8.606], [-7.697, 1.904, 8.606], [-8.522, -1.428, 8.606], [-1.1, 3.809, 8.606], [-10.171, 4.285, 8.606], [-2.749, 9.523, 8.606], [-1.374, -1.428, 7.082], [-3.024, 4.285, 7.082], [-3.849, 0.952, 7.082], [-4.673, -2.381, 7.082], [-5.498, -5.714, 7.082], [-5.498, 6.666, 7.082], [-6.323, 3.333, 7.082], [-7.147, 0.0, 7.082], [-7.972, -3.333, 7.082], [-8.797, -6.666, 7.082], [-9.621, 2.381, 7.082], [-10.446, -0.952, 7.082]]}}], "notes_on_the_results": {"notes": ["in the second cell, the contact's top layer has distorted, by up to 0.08 Å, as in a charge density wave that fits this cell or by the sheet's pull, while the slab's bottom was held flat, so the barriers and the step in the vacuum level include any change that this makes in the contact", "in the slab's own method the sheet's valence edge lies at +0.04 eV from the Fermi level, so with 0.1 eV of smearing holes enter that band and hold the Fermi level there; the hole barrier uses HSE06's edge with its spin–orbit shift, which lies at +0.12 eV from that one"]}, "run_times": ["starting structure from the learned potential PET-MAD, 2 runs (9 to 111 atoms): 21 to 45 s each on 16 vCPUs (AMD EPYC).", "r²SCAN+rVV10 relaxation in our DFT code (9 atoms): 40 s on 16 vCPUs (AMD EPYC).", "r²SCAN+rVV10 single point in our DFT code (9 atoms): 29 s on 16 vCPUs (Intel Xeon).", "r²SCAN+rVV10 single points on the whole and its two parts in our DFT code (9 atoms): 29 s on 16 vCPUs (Intel Xeon).", "r²SCAN+rVV10 relaxation in our DFT code (111 atoms): 975 s on 60 vCPUs (AMD EPYC).", "r²SCAN+rVV10 single point in our DFT code (111 atoms): 119 s on 60 vCPUs (AMD EPYC).", "r²SCAN+rVV10 single points on the whole and its two parts in our DFT code (111 atoms): 168 s on 60 vCPUs (AMD EPYC)."]}